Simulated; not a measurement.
{"formula": "NaLiRuCl6", "space_group": "P-31c", "property": "altermagnetism and spin splitting", "method": {"name": "r²SCAN", "program": "dft", "known_error": "Its classing of a given order agreed with a second analysis for all 137 antiferromagnets in our tests, so it is as sure as the calculated order and structure."}, "notes": ["These values belong to the calculated collinear order, which may well not be the real one, and another order would have others.", "The remaining notes are on the crystal's structure and ground state.", "r²SCAN can choose the wrong magnetic order, or give one to a crystal that really has none."], "caution": "The crystal's structure or ground state is in some doubt; see the notes after the results.", "structure": {"cell": {"a": 6.315, "c": 11.975}, "sites": [["Na", "2b", 0, 0, 0], ["Li", "2c", "1/3", "2/3", 0.25], ["Ru", "2d", "2/3", "1/3", 0.25], ["Cl", "12i", 0.0233, 0.3717, 0.6373]], "relaxed_in": "r²SCAN", "starting_structure": "a calculated one from the Alexandria database"}, "values": {"is_altermagnet": false, "largest_spin_moment_within_a_sphere_μB": 1.33}, "ground_state": {"method": "r²SCAN", "program": "dft", "energy_above_hull_meV_per_atom": 15, "magnetic_order": "antiferromagnetic"}, "notes_on_the_results": {"notes": ["In the calculated order, spins are opposed in 2/3 of the Ru–Ru pairs at 6.32 Å and in half at 7.01 Å. The real crystal's pattern can be another.", "It isn't an altermagnet, since a translation takes one spin's atoms to the other's, which makes the two spins' bands the same at every k-point. None of the orders that were searched is one.", "The remaining notes are on the crystal's structure and ground state.", "A distortion to a lower symmetry strains the crystal by up to 0.3% and shifts atoms by up to 0.02 Å, which is averaged out in the structure that is given.", "Without a U, the gap in r²SCAN of a compound with moments on an open d shell can be several times too narrow.", "The ground state leaves out spin–orbit coupling, which is strong on Ru, and can change or remove the moments, and with them the order and any gap."]}}